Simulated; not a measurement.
{"conductor": "CuAl2 (θ phase)", "boundary": "(211) twin boundary", "disorientation_deg": 68, "guest": "Mo in place of Cu", "series": ["The resistance that guests add to the (211) twin boundary of CuAl2 (θ phase)", "The resistance that Mo adds to conductors' grain boundaries"], "method": "Landauer transmission at zero bias between two semi-infinite perfect crystals, from plane-wave PAW DFT in our DFT code, in r²SCAN, PBEsol and LAK (the meta-GGA of Lebeda, Aschebrock and Kümmel), all on one structure. The junction's potential comes from a slab of 120 atoms, with about 15 Å or more of each crystal, k-points that span 38 Å or more, a Gaussian smearing of 0.1 eV and no search for lower electronic states. Each crystal's potential comes from a bulk run of its own. The plane waves fade out smoothly around 450 eV in r²SCAN, 360 eV in PBEsol and 570 eV in LAK. The conductance per area, G, is averaged over the electrons' energies at 300 K, with the atoms at rest, and is summed over 894 inequivalent k-points in r²SCAN, which the program refined. With G₁ and G₂ the perfect crystals' ballistic conductances, the specific resistance is 1/G − (1/G₁ + 1/G₂)/2, a formula that takes the arriving electrons' directions to be randomised. 1 fΩ m² is 10⁻¹⁵ Ω m². Those sizes and methods are of the cell with 2.71 guests per nm². The clean boundary has the same cutoffs, in its own repeat.", "structure_found_by": "The clean boundary is flat, ordered and at 0 K. 873 trials on interatomic potentials, ranked by the learned potential PET-MAD, proposed its forms, at the crystal's own composition. r²SCAN relaxed the best in a periodic bicrystal, whose boundaries are about 14 Å apart, and this is the lowest that ended soundly, or the simplest that ties with it. It was then set between two perfect crystals at r²SCAN's lattice, which were held at the offset of that bicrystal's grains, and r²SCAN relaxed the 19 Å between them again, in a slab with about 7 Å or more of each. At 1.36 guests per nm², a learned potential proposed the guest's sites, r²SCAN relaxed 7 of them, and the lowest sound one was taken. Each denser cell starts from that site in a smaller repeat, with no new search, so it needn't be the lowest form at its coverage, and whether it would form wasn't calculated. Every cell was relaxed as a bicrystal with guests at one of its two boundaries, whose grains could part and slide, and then between perfect crystals as the clean one was. The guests are an ordered array, and not a random one. The dilute guest had no moment over 0.1 μB, so no cell has spin.", "tests": "On 15 ordered grain boundaries in 11 conductors, 25 Å of each crystal in the slab changed the resistance by at most 0.5%. Relaxing a region about 10 Å thicker around each of those boundaries changed its resistance by at most 2%. As a second code, SIESTA with TBtrans repeated 200 of our smaller ordered boundaries in PBEsol, on the same structures and by the same formula. Of those, 95 had a guest, and 183 were drawn at random. It gave no result on 2 more. Our DFT code's whole resistance differed from SIESTA's by a median 1.3%, and by at most 20%. In seven null tests, in which the guest was the host's own atom in a shaken supercell, the resistance came within 1.5% of the clean boundary's, and our margin for a real change is twice that. Without the refined run, what the guests add in the main method moved by a median 0.2% of the clean boundary's resistance, and by at most 3%, in 51 cells of 19 cases. A null test at copper's coherent twin was then 3.6% off, so without that run the margin is 7% at a boundary that reflects under a tenth.", "lab_check": "We found no usable measurement of what a known amount of an impurity adds to a boundary's resistance. On elemental metals' clean boundaries this method missed its lab check, as in earlier studies, since real polycrystals resisted up to several times as much.", "doubts": ["Some of these results are doubtful; see the notes after them."], "the_dilute_site": {"about": "In r²SCAN, PBEsol and RPBE, on r²SCAN's structures, scaled to each method's lattice, at a fixed length and at 0 K. A negative energy favours the boundary over the guest's lowest such site in the bulk. In 20 tests, twice the area moved such an energy by about 0.04 eV on average (3 to 6% of the mean size), and by 0.2 eV at most. The lab check above isn't of these energies.", "sort": "in place of Cu", "distance_from_the_boundary's_plane_A": 1.55, "segregation_energy_eV": {"r²SCAN": -0.79, "PBEsol": -0.65, "RPBE": -0.63}}, "by_coverage": [{"guests_per_nm2": 1.36, "guests'_spacing_along_their_rows_and_between_those_A": [8.4, 8.8], "doubts": ["Some of these results are doubtful; see the notes after them."], "results": {"r²SCAN": {"specific_resistance_fOhm_m2": 1.05, "conductance_per_fOhm_m2": 0.4758, "perfect_crystal's_ballistic_conductance_per_fOhm_m2": 0.952, "percent_of_channels_reflected": 50.0, "program's_estimate_of_the_k_sum's_error_in_the_conductance_percent": 0.8}, "PBEsol": {"specific_resistance_fOhm_m2": 1.0, "conductance_per_fOhm_m2": 0.4961, "perfect_crystal's_ballistic_conductance_per_fOhm_m2": 0.988, "percent_of_channels_reflected": 49.8, "program's_estimate_of_the_k_sum's_error_in_the_conductance_percent": 0.8}, "LAK": {"specific_resistance_fOhm_m2": 1.08, "conductance_per_fOhm_m2": 0.4649, "perfect_crystal's_ballistic_conductance_per_fOhm_m2": 0.932, "percent_of_channels_reflected": 50.1, "program's_estimate_of_the_k_sum's_error_in_the_conductance_percent": 0.8}}, "clean_boundary's_specific_resistance_fOhm_m2": {"r²SCAN": 0.914, "PBEsol": 0.867, "LAK": 0.948}, "added_resistance_fOhm_m2": {"r²SCAN": 0.138, "PBEsol": 0.136, "LAK": 0.131}, "added_as_percent_of_the_clean": {"r²SCAN": 15, "PBEsol": 16, "LAK": 14}, "agreement": "All 3 methods with a value have it raise the resistance, by 14% to 16%.", "in_r²SCAN": {"guest's_neighbours_within_1.25_times_its_shortest_bonds_A": {"Cu": [2.51, 2.64], "Al": [2.52, 2.54, 2.6, 2.61, 2.69, 2.7, 2.73, 2.76, 2.88]}, "widening_over_the_clean_boundary_A": 0.03, "grains'_slide_from_the_start_A": 0.15, "largest_change_in_a_distance_under_3.5_A_from_the_start_A": 0.06, "guest's_Bader_charge_e": "left out, as the program doubted its basins"}, "notes_on_the_results": {"doubts": ["In r²SCAN and PBEsol and LAK this cell or the clean one lacks the second, refined self-consistent run, so their difference is less sure."]}}, {"guests_per_nm2": 2.71, "guests'_spacing_along_their_rows_and_between_those_A": [4.9, 7.6], "doubts": ["Some of these results are doubtful; see the notes after them."], "results": {"r²SCAN": {"specific_resistance_fOhm_m2": 1.19, "conductance_per_fOhm_m2": 0.4461, "perfect_crystal's_ballistic_conductance_per_fOhm_m2": 0.952, "percent_of_channels_reflected": 53.1, "program's_estimate_of_the_k_sum's_error_in_the_conductance_percent": 0.8}, "PBEsol": {"specific_resistance_fOhm_m2": 1.12, "conductance_per_fOhm_m2": 0.4691, "perfect_crystal's_ballistic_conductance_per_fOhm_m2": 0.986, "percent_of_channels_reflected": 52.4, "program's_estimate_of_the_k_sum's_error_in_the_conductance_percent": 0.7}, "LAK": {"specific_resistance_fOhm_m2": 1.22, "conductance_per_fOhm_m2": 0.4357, "perfect_crystal's_ballistic_conductance_per_fOhm_m2": 0.933, "percent_of_channels_reflected": 53.3, "program's_estimate_of_the_k_sum's_error_in_the_conductance_percent": 0.8}}, "clean_boundary's_specific_resistance_fOhm_m2": {"r²SCAN": 0.914, "PBEsol": 0.867, "LAK": 0.948}, "added_resistance_fOhm_m2": {"r²SCAN": 0.277, "PBEsol": 0.251, "LAK": 0.275}, "added_as_percent_of_the_clean": {"r²SCAN": 30, "PBEsol": 29, "LAK": 29}, "agreement": "All 3 methods with a value have it raise the resistance, by 29% to 30%.", "in_r²SCAN": {"guest's_neighbours_within_1.25_times_its_shortest_bonds_A": {"Al": [2.46, 2.48, 2.55, 2.61, 2.69, 2.75, 2.76, 2.76, 2.91], "Cu": [2.51, 2.63]}, "widening_over_the_clean_boundary_A": 0.06, "grains'_slide_from_the_start_A": 0.34, "largest_change_in_a_distance_under_3.5_A_from_the_start_A": 0.25, "guest's_Bader_charge_e": "left out, as the program doubted its basins"}, "notes_on_the_results": {"doubts": ["In r²SCAN and PBEsol and LAK this cell or the clean one lacks the second, refined self-consistent run, so their difference is less sure."]}}], "the_boundary": {"about": "In r²SCAN, for the clean boundary in the periodic bicrystal. A bond joins unlike atoms within 3.2 Å. An atom is disturbed if its neighbours lie, as a root mean square, over a tenth of the shortest bond from their places in either grain.", "lattice_constants_A": [6.001, 6.001, 4.8], "energy_J_m2": 0.283, "excess_volume_A3_per_A2": 0.0, "repeat's_area_A2": 36.9, "the_boundary's_plane_is": "no mirror or glide plane", "disturbed_atoms_per_nm2": 35.2, "net_bonds_missing_per_nm2": 2.7, "shortest_distances_A": {"bicrystal": {"Al–Al": 2.63, "Al–Cu": 2.45, "Cu–Cu": 2.38}, "bulk": {"Al–Al": 2.7, "Al–Cu": 2.56, "Cu–Cu": 2.4}}}, "structure_at_2.71_guests_per_nm2": {"guest's_place_among_the_atoms_between_counted_from_0": 28, "repeat_in_the_plane_A": [[7.6847, 0.0, 0.0], [0.8445, 4.8015, 0.0]], "lower_crystal": {"fills_the_heights_below_A": 4.824, "vectors_A": [[0.8445, 4.8015, 0.0], [-7.6847, 0.0, 0.0], [-3.8423, -1.8753, 2.3425]], "atoms_A": [["Cu", 8.456, 4.669, 6.581], ["Cu", 6.957, 6.132, 7.752], ["Al", 12.295, 5.269, 8.285], ["Al", 6.96, 3.656, 8.39], ["Al", 9.952, 3.125, 7.965], ["Al", 9.303, 5.8, 8.711]]}, "atoms_between_A": [["Cu", 2.273, 3.209, 5.404], ["Al", 5.27, 0.203, 5.617], ["Al", 7.614, 2.332, 5.93], ["Al", 2.277, 0.73, 6.05], ["Al", 4.622, 2.873, 6.358], ["Cu", 8.46, 4.658, 6.593], ["Cu", 6.124, 1.326, 7.749], ["Al", 2.282, 3.113, 7.956], ["Al", 3.771, 0.458, 8.293], ["Al", 6.956, 3.648, 8.388], ["Al", 0.8, 0.979, 8.711], ["Cu", 4.612, 2.788, 8.89], ["Cu", 3.13, 4.216, 10.119], ["Al", 6.118, 1.274, 10.295], ["Al", 0.825, 3.373, 10.631], ["Al", 3.167, 1.74, 10.76], ["Al", 5.44, 3.957, 11.034], ["Cu", 0.778, 0.877, 11.247], ["Cu", 6.969, 2.484, 12.317], ["Al", 3.112, 4.071, 12.767], ["Al", 4.741, 1.639, 13.034], ["Al", 8.068, 4.712, 13.287], ["Al", 1.558, 1.92, 13.31], ["Cu", 5.481, 4.016, 13.612], ["Cu", 6.921, 2.444, 14.725], ["Al", 3.34, 0.59, 15.216], ["Al", 1.647, 3.152, 15.607], ["Al", 6.037, 0.039, 15.682], ["Mo", 0.847, 0.803, 15.725], ["Al", 4.796, 2.766, 15.885], ["Cu", 3.229, 4.137, 17.277], ["Al", 7.097, 2.318, 17.417], ["Al", 2.297, 1.776, 17.867], ["Al", 4.657, 0.178, 17.934], ["Al", 0.861, 4.531, 18.134], ["Cu", 4.693, 2.647, 18.427], ["Cu", 6.202, 1.22, 19.611], ["Al", 3.22, 4.212, 19.822], ["Al", 0.864, 2.097, 20.123], ["Al", 6.219, 3.67, 20.258], ["Al", 3.864, 1.542, 20.578], ["Cu", 0.866, 4.566, 20.755], ["Cu", 2.355, 3.092, 21.928], ["Al", 6.207, 1.303, 22.16], ["Al", 4.692, 3.965, 22.469], ["Al", 1.5, 0.772, 22.575], ["Al", 7.696, 3.437, 22.899], ["Cu", 3.847, 1.642, 23.128]], "upper_crystal": {"fills_the_heights_above_A": 23.696, "vectors_A": [[-0.8445, -4.8015, 0.0], [7.6847, 0.0, 0.0], [3.8423, 1.8753, 2.3425]], "atoms_A": [["Cu", -0.003, -0.241, 20.768], ["Cu", 1.496, -1.704, 21.939], ["Al", -3.842, -0.841, 22.473], ["Al", 1.493, 0.772, 22.577], ["Al", -1.499, 1.303, 22.152], ["Al", -0.85, -1.372, 22.898]]}}, "notes_on_the_results": {"doubts": ["Its disturbed atoms lie in separate layers, or spread over more than 9 Å, so it may include a fault beside the named boundary, and its values are those of the whole."]}, "run_times": ["r²SCAN relaxation between two leads, in our DFT code (84 atoms): 11 s on one H200.", "r²SCAN relaxation of a bicrystal and its third vector, in our DFT code, 2 runs (144 atoms): 108 to 285 s each on 32 vCPUs (AMD EPYC 9755, Intel Xeon).", "r²SCAN relaxation between two leads, in our DFT code, 2 runs (84 to 168 atoms): 85 to 211 s each on 32 vCPUs (Intel Xeon).", "r²SCAN transmission in our DFT code, 2 runs (120 to 240 atoms): 92 to 235 s each on one H100.", "PBEsol transmission in our DFT code, 2 runs (120 to 240 atoms): 100 to 164 s each on one H100.", "LAK transmission in our DFT code, 2 runs (120 to 240 atoms): 200 to 310 s each on one H100.", "r²SCAN transmission in our DFT code (120 atoms): 2,576 s on 32 vCPUs (Intel Xeon).", "PBEsol transmission in our DFT code (120 atoms): 2,397 s on 32 vCPUs (Intel Xeon).", "LAK transmission in our DFT code (120 atoms): 1,526 s on 32 vCPUs (AMD EPYC).", "r²SCAN relaxation of a bicrystal and its third vector, in our DFT code, 2 runs (72 atoms): 87 to 285 s each on 16 vCPUs (Intel Xeon)."]}